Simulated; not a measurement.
{"formula": "CaCuGe", "space_group": "P6_3/mmc", "property": "plasma frequency and Fermi velocity", "method": {"name": "r²SCAN", "program": "The DFT code and BoltzTraP2 26.3.1", "known_error": "In our tests on 28 metals, its plasma frequencies missed the measured ones by 13% in the median and were mostly too high, most of all in the magnets Fe and FeSn, at 1.7 and 2.6 times the measured."}, "notes": ["BoltzTraP2 interpolated the bands from 2208 irreducible k-points. The sums over the Fermi surface are at 300 K, without spin–orbit coupling. The plasma frequency is Drude's, unscreened. All electrons are taken to have one mean free path λ, which isn't calculated. Correlations that make electrons heavier are left out.", "These are the figures of the magnetic order that is given, and can change much with that order."], "caution": "The crystal's structure or ground state is in some doubt; see the notes after the results.", "values": {"plasma_frequency_eV": 4.94, "rms_fermi_velocity_1e5_m_per_s": 6.42, "resistivity_times_mean_free_path_1e-16_ohm_m2": 14.0, "lowest_plasma_frequency_eV": 3.5, "highest_plasma_frequency_eV": 5.52, "resistivity_times_mean_free_path_along_best_axis_1e-16_ohm_m2": 12.2, "resistivity_times_mean_free_path_along_worst_axis_1e-16_ohm_m2": 20.0, "spin_polarisation_of_current_percent": -19}, "structure": {"cell": {"a": 4.14, "c": 8.307}, "sites": [["Ca", "2a", 0, 0, 0], ["Cu", "2c", "1/3", "2/3", 0.25], ["Ge", "2d", "1/3", "2/3", 0.75]], "relaxed_in": "r²SCAN", "starting_structure": "a calculated one from the Alexandria database"}, "ground_state": {"method": "r²SCAN", "program": "dft", "energy_above_hull_meV_per_atom": 28, "magnetic_order": "ferromagnetic"}, "notes_on_the_results": {"notes": ["The plasma frequency is 5.52 eV in the ab plane and 3.50 along c, with a root mean square of 4.94.", "The resistivity times λ is 12.2 × 10⁻¹⁶ Ω m² in the ab plane and 20.0 along c, with a harmonic mean of 14.0.", "The mean plasma frequency is 3.15 eV for the majority spin and 3.81 eV for the minority spin, which add in squares. In these sums the two spins have 0.12 and 0.35 states per eV and atom, with root-mean-square velocities of 8.18 and 5.71 × 10⁵ m/s. With one relaxation time, the current's spin polarisation is 19%, in favour of the minority spin.", "The remaining notes are on the crystal's structure and ground state.", "The crystal lies 28 meV per atom above another structure of this formula, one from the Materials Project in space group Pnma.", "DFT often gives a metal weak moments that the real one lacks, so this one's may not be real."]}, "run_times": {"this_property": ["r²SCAN single point with band energies (6 atoms, 864 k-points, bands at 64 k-points, spin-polarised): 32 s on 4 vCPUs (Intel Xeon).", "r²SCAN single point with band energies, 9 runs (6 atoms, 864 k-points, spin-polarised): from 10 s (bands at 320 k-points) to 33 s (bands at 1,104 k-points) on 16 vCPUs (Intel Xeon), summing to 3.2 min.", "BoltzTraP2, band interpolation and Boltzmann transport, 5 runs (6 atoms, 10 bands): from 20 s (312 irreducible k-points) to 75 s (2,208 irreducible k-points) on 4 vCPUs (AMD EPYC), summing to 2.7 min.", "Together these used 64 vCPU-minutes."]}}